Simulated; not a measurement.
{"formula": "C16H16S2", "space_group": "P2_1/c", "property": "electric field gradients and quadrupole couplings", "method": {"name": "r²SCAN+rVV10", "program": "dft", "known_error": "In our tests on 74 crystals, 83 quadrupole couplings of various elements lay typically 10% from the measured ones, and within 25% four times in five, though small ones can be far off."}, "notes": ["The gradients are for atoms at rest. Vzz is the tensor's principal value of largest size. A coupling is the size of eQVzz/h, for the isotope's tabulated quadrupole moment Q (Stone, IAEA, INDC(NDS)-0833, 2021). A site's number counts its element's sites in the structure's order.", "Our tests had no ²H. Where water or a CH₃, NH₃ or NH₄ group turns, a measured coupling is an average, and can be far smaller.", "The remaining notes are on the crystal's structure and ground state.", "In a crystal of molecules, the gap in r²SCAN+rVV10 was typically 35 to 45% narrower than by G₀W₀ in our tests."], "values": {"sites": {"C1": {"Vzz_1e21_V_per_m2": 2.9, "asymmetry": 0.16}, "C2": {"Vzz_1e21_V_per_m2": -1.9, "asymmetry": 0.46}, "C3": {"Vzz_1e21_V_per_m2": 3.14, "asymmetry": 0.04}, "C4": {"Vzz_1e21_V_per_m2": 2.32, "asymmetry": 0.64}, "C5": {"Vzz_1e21_V_per_m2": 2.9, "asymmetry": 0.2}, "C6": {"Vzz_1e21_V_per_m2": 2.64, "asymmetry": 0.12}, "C7": {"Vzz_1e21_V_per_m2": 2.8, "asymmetry": 0.16}, "C8": {"Vzz_1e21_V_per_m2": 3.02, "asymmetry": 0.08}, "H1": {"Vzz_1e21_V_per_m2": 2.85, "asymmetry": 0.05, "isotope": "2H", "quadrupole_coupling_size_MHz": 0.197, "highest_NQR_line_MHz": 0.151}, "H2": {"Vzz_1e21_V_per_m2": 2.88, "asymmetry": 0.06, "isotope": "2H", "quadrupole_coupling_size_MHz": 0.199, "highest_NQR_line_MHz": 0.153}, "H3": {"Vzz_1e21_V_per_m2": 2.78, "asymmetry": 0.04, "isotope": "2H", "quadrupole_coupling_size_MHz": 0.192, "highest_NQR_line_MHz": 0.146}, "H4": {"Vzz_1e21_V_per_m2": 2.76, "asymmetry": 0.04, "isotope": "2H", "quadrupole_coupling_size_MHz": 0.19, "highest_NQR_line_MHz": 0.145}, "H5": {"Vzz_1e21_V_per_m2": 2.9, "asymmetry": 0.06, "isotope": "2H", "quadrupole_coupling_size_MHz": 0.2, "highest_NQR_line_MHz": 0.153}, "H6": {"Vzz_1e21_V_per_m2": 2.85, "asymmetry": 0.06, "isotope": "2H", "quadrupole_coupling_size_MHz": 0.197, "highest_NQR_line_MHz": 0.151}, "H7": {"Vzz_1e21_V_per_m2": 2.73, "asymmetry": 0.04, "isotope": "2H", "quadrupole_coupling_size_MHz": 0.189, "highest_NQR_line_MHz": 0.143}, "H8": {"Vzz_1e21_V_per_m2": 2.85, "asymmetry": 0.06, "isotope": "2H", "quadrupole_coupling_size_MHz": 0.197, "highest_NQR_line_MHz": 0.151}, "S": {"Vzz_1e21_V_per_m2": -24.0, "asymmetry": 0.74, "Vzz_axis": "at 89° to its shortest bond (to C)", "isotope": "33S", "quadrupole_coupling_size_MHz": 40.3, "highest_NQR_line_MHz": 21.9}}}, "structure": {"cell": {"a": 4.993, "b": 8.509, "c": 15.73, "beta": 88.92}, "sites": [["C", "4e", 0.029, 0.1081, 0.3183], ["C", "4e", 0.0345, 0.5584, 0.027], ["C", "4e", 0.0459, 0.5896, 0.2655], ["C", "4e", 0.1125, 0.5329, 0.1159], ["C", "4e", 0.2644, 0.0046, 0.7849], ["C", "4e", 0.2788, 0.6505, 0.5559], ["C", "4e", 0.3326, 0.0608, 0.6358], ["C", "4e", 0.4067, 0.0803, 0.72], ["H", "4e", 0.0645, 0.1501, 0.1843], ["H", "4e", 0.1988, 0.1816, 0.3334], ["H", "4e", 0.2194, 0.6495, 0.6229], ["H", "4e", 0.2886, 0.5297, 0.5328], ["H", "4e", 0.3234, 0.0177, 0.8505], ["H", "4e", 0.4502, 0.1161, 0.5853], ["H", "4e", 0.4741, 0.7064, 0.547], ["H", "4e", 0.4216, 0.6532, 0.7659], ["S", "4e", 0.0289, 0.7439, 0.4914]], "relaxed_in": "r²SCAN+rVV10", "starting_structure": "a measured one from the Crystallography Open Database"}, "ground_state": {"method": "r²SCAN+rVV10", "program": "dft", "energy_above_hull_meV_per_atom": 150, "magnetic_order": "none"}, "notes_on_the_results": {"notes": ["By Löwdin's projections, S's p orbital along the axis of Vzz holds 1.84 electrons, and the two across it 1.15 each on average. These counts move charge from anions to cations, so they compare only between sites with like neighbours, and to about 0.03 electron. In our tests such counts followed large changes of a gradient, but not always those of about 10%.", "The remaining notes are on the crystal's structure and ground state.", "Its volume ends 6% smaller than in the measured structure from which it began. The calculation leaves out thermal and zero-point expansion."]}, "run_times": {"this_property": ["r²SCAN+rVV10 single point with electric field gradients (68 atoms, 64 k-points): 17 s on 16 vCPUs (AMD EPYC).", "r²SCAN+rVV10 single point (68 atoms, 64 k-points): 33 s on 16 vCPUs (AMD EPYC).", "Together these used 13 vCPU-minutes."]}}